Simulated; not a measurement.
{"property": "adsorption energy", "adsorbate": "BCl3", "adsorbate_name": "boron trichloride", "adsorbate_formula": "BCl3", "surface": "TiN(111), with a full layer of O in the places of the next N", "series": ["Adsorption of chlorinating gases on TiN(111), with a full layer of O in the places of the next N, changing the gas", "Adsorption of BCl3 on TiN(111), changing how the surface is ended"], "definition": "The energy of the slab with one adsorbate, less those of the relaxed clean slab and the free adsorbate, so that a negative one means binding. It has no zero-point, thermal or spin–orbit term.", "method": "Plane-wave PAW DFT, with a dipole correction and Gaussian smearing of 0.2 eV, extrapolated to none. r²SCAN+rVV10 relaxed the slabs at a cutoff of 570 eV with a shifted 2×2 mesh, and their energies are single points with a shifted 3×3 mesh. rev-vdW-DF2 and vdW-DF2 each relaxed the lowest structure and its references again, with no search of its own (so a looser form may be lower in it) and with the slab scaled to its own lattice, at 510 eV (570 for vdW-DF2). The free adsorbate is in a box, at Γ with 0.01 eV of smearing. The DFT code's cutoffs are the middle of a smooth edge, and its single points have its search for lower electronic states. The slab's runs have no spin.", "slab": "The slab was cut from the bulk crystal, with 7 atomic layers, of which 4 are Ti. The lowest 3 are held at the bulk's places. A held layer of O covers its back. Its cell has 48 Ti, 36 N and 24 O, and one adsorbate on one side, which is 1.08 per nm².", "search": "The learned potential PET-MAD with D3 and another learned potential proposed poses from 208 starts and 48 further moves. DFT took a few steps in 10 trials, and went on to relax 5. The search was for the whole molecule, and didn't look for its reactions, whose products may lie much lower. Starts were put in contact, so a barrier may lie between the gas and a structure here.", "known_errors": "This sort of face wasn't checked against measurements. On others r²SCAN+rVV10 mostly bound small adsorbates too strongly, with mean errors of 23% for atoms, radicals and CO on bare metals, 31% for other molecules there and 41% on bare conducting compounds. Against the RPA on its own structures, on Cu, Ru, Mo and TiN, r²SCAN+rVV10 bound molecules more strongly by 0.42 eV on average (44%, in 38 cases), and atoms and radicals by 0.45 eV (12%, in 17). rev-vdW-DF2 did so by 21% and 13%. In 70 random cases, two searches that were at least as thorough as this one differed by over 0.05 eV in five (by up to 1.2 eV, or about 50%), and in a sixth only one of them found a minimum with the molecule whole. So a lower structure is missed in a few per cent or more. In 25 cases, 1.3 to 2 times the area moved the energy by 0.02 eV on average (1%), and 0.19 at most. On ten metallic faces two more held layers moved CO's and O's energies by 0.06 eV on average (2%), and by 0.13 at most.", "notes": ["The full, ordered layer is an idealised ending."], "adsorption_energy_eV": {"r²SCAN+rVV10": -0.4, "rev-vdW-DF2": -0.34, "vdW-DF2": -0.38}, "agreement": "The 3 functionals agree on the sign. They span 0.06 eV, or 15% of r²SCAN+rVV10's value.", "in_r²SCAN+rVV10": {"geometry": {"about": "A bond here is a distance within 0.4 Å of the sum of two covalent radii, or 0.3 Å with H.", "binding": "No atom of it is within bonding distance of the surface, and it has no ordinary hydrogen bond.", "pair_that_comes_nearest_to_a_bond_ang": {"adsorbate Cl to surface Ti": 3.9}, "height_of_its_lowest_B_over_the_outermost_O_ang": 2.96, "its_most_changed_bonds_free_and_adsorbed_ang": {"B–Cl": [[1.739, 1.741], [1.739, 1.74], [1.739, 1.74]]}, "largest_move_in_the_slab_but_for_H_ang": {"O": 0.01}, "shortest_distance_to_its_periodic_images_ang": 7.85}, "parts_of_the_energy_eV": {"straining_the_slab": 0.0, "straining_the_adsorbate": 0.0, "joining_the_two_in_those_shapes": -0.4}, "rVV10's_term_within_the_whole_eV": -0.3, "bader_charges_e": {"net_on_the_adsorbate's_atoms": 0.01}, "dipole_of_the_free_adsorbate_debye": 0.0, "work_function_clean_and_covered_eV": [5.64, 5.65], "d_band_centre_of_the_clean_site_from_the_fermi_level_eV": {"Ti": 0.69}, "vibrations": {"about": "Harmonic and unscaled. The slab is fixed. Modes against the surface are rough, and those under 100 cm⁻¹ aren't listed.", "free_per_cm": [956, 953, 471, 455, 254, 254], "adsorbed_per_cm": [944, 942, 469, 436, 254, 253], "change_of_zero_point_energy_on_adsorption_eV": 0.01}, "other_relaxed_structures": [{"binding": "Its B is bonded to 1 O of the surface.", "closest_bonds": ["adsorbate B (which had bonds to 3 Cl) to surface O (which had bonds to 3 Ti), 1.61 Å"], "energy_from_the_same_zero_eV": -0.05}], "structure": {"about": "In Å, from the slab's nearest atom, with z along the outward normal.", "cell_ang": [[10.347, 0.0, 0.0], [-5.174, 8.961, 0.0], [0.0, 0.0, 30.0]], "adsorbate": ["B -0.01 -0.01 2.95", "Cl 0.84 -1.54 2.97", "Cl -1.75 0.02 2.96", "Cl 0.89 1.48 2.98"], "nearest_atoms_of_the_slab": ["O 0.00 0.00 0.00", "O 0.00 -2.99 -0.01", "O -2.59 1.50 -0.01", "O 2.59 1.49 -0.01", "O -2.59 -1.50 -0.01", "O 2.59 -1.49 -0.01", "O 0.00 2.99 -0.01", "Ti -1.72 0.01 -0.94", "Ti 0.87 -1.49 -0.94", "Ti 0.87 1.50 -0.94"]}}, "as_the_other_functionals_relaxed_it": {"rev-vdW-DF2": {"lattice_longer_by_percent": 0.1, "distance_from_its_Cl_to_Ti_ang": 4.0}, "vdW-DF2": {"lattice_longer_by_percent": 2.5, "distance_from_its_Cl_to_Ti_ang": 4.04}}, "orbital_levels_from_the_vacuum_eV": {"about": "An empty level within 1.2 eV of the vacuum is left out.", "r²SCAN+rVV10": {"free_adsorbate": {"highest_filled": -8.0, "lowest_empty": -2.4}}}, "runs_below": "They are those on the slab with its adsorbate, and any that ran out of memory. The references' had like inputs, and are left out with their warnings. The first steps were stopped after six on purpose, which the DFT code can call a failure.", "run_times": ["relaxations with a learned potential, and not DFT (112 atoms): 27 s on one shared H100.", "search for poses with the learned potential PET-MAD-S 1.6.0 and D3 (112 atoms): 828 s on 16 vCPUs (AMD EPYC).", "r²SCAN+rVV10 first steps from several poses in the DFT code, 3 runs (112 atoms): 488 to 950 s each on 8 vCPUs (AMD EPYC).", "r²SCAN+rVV10 relaxation, 3 runs (112 atoms): 92 to 226 s each on 8 vCPUs (AMD EPYC).", "r²SCAN+rVV10 forces at displaced structures, for vibrations, in the DFT code (112 atoms): 1,775 s on 8 vCPUs (AMD EPYC).", "run in the DFT code that needed more memory, 2 runs: 558 to 688 s each on 8 vCPUs (AMD EPYC).", "r²SCAN+rVV10 single point (112 atoms): 467 s on 16 vCPUs (AMD EPYC).", "r²SCAN+rVV10 single point, 4 runs (112 atoms): 394 to 803 s each on 8 vCPUs (AMD EPYC, Intel Xeon).", "rev-vdW-DF2 relaxation (112 atoms): 133 s on 8 vCPUs (AMD EPYC).", "rev-vdW-DF2 single point (112 atoms): 158 s on 8 vCPUs (AMD EPYC).", "vdW-DF2 relaxation (112 atoms): 273 s on 8 vCPUs (AMD EPYC).", "vdW-DF2 single point (112 atoms): 207 s on 8 vCPUs (AMD EPYC)."]}